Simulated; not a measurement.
{"formula": "Sc2SiS", "space_group": "Cmcm", "property": "pair of antisites", "of": {"defect": "Sc and Si on each other's sites", "charge": 0}, "method": {"name": "r²SCAN supercell, relaxed in a fixed cell", "program": "dft", "known_error": "It wasn't checked against measurement; in our tests larger cells changed it by up to 0.52 eV, and may change it by more where the two atoms aren't neighbours or leave their sites."}, "notes": ["Two nearby atoms of unlike elements, from among Sc and Si, were exchanged in a supercell of 72 atoms that repeats every 11.1 Å, and all atoms were relaxed in the fixed cell.", "An element's sites are numbered in the order in which the structure lists them."], "values": {"energy_to_exchange_two_nearby_atoms_eV": 5.16}, "structure": {"cell": {"a": 3.81, "b": 20.342, "c": 3.697}, "sites": [["Sc", "4c", 0, 0.0663, 0.25], ["Sc", "4c", 0, 0.3228, 0.25], ["Si", "4c", 0, 0.4586, 0.25], ["S", "4c", 0, 0.1918, 0.25]], "relaxed_in": "r²SCAN", "starting_structure": "a calculated one from the Alexandria database"}, "ground_state": {"method": "r²SCAN", "program": "dft", "energy_above_hull_meV_per_atom": 0, "magnetic_order": "none"}, "notes_on_the_results": {"notes": ["The cheapest pair is Sc1–Si (2.70 Å), whose exchange takes 5.16 eV.", "The mean distance to the atoms that were nearest to each site goes from 2.67 to 2.66 Å with Si on Sc1's site (3 Si, 1 Sc and 1 S, which end at 2.26 to 3.29 Å) and from 2.65 to 2.98 Å with Sc on Si's site (3 Si and 4 Sc, which end at 2.55 to 3.56 Å). Those atoms are each site's nearest before the swap, and needn't be so afterwards. The distances that shorten by 0.4 Å or more, to under 3.6 Å, are 1 Sc–Si from 3.70 to 2.69 Å, 1 Sc–Si from 3.48 to 2.76 Å, 1 Si–Si from 2.70 to 2.26 Å, 1 Sc–Si from 3.48 to 2.88 Å, 1 Sc–Si from 3.81 to 2.95 Å, 1 Sc–Si from 3.70 to 3.09 Å and 1 more, which may include new bonds. In all, 1 Si and 1 Sc move by 1.0 to 1.1 Å.", "A learned potential (PET-OMat) gave DFT its first guess, and found no other low minimum by pushing the atoms around this pair, leaving aside any in which it goes back. Further pairs were relaxed only with that potential, which puts Sc1–Si (2.90 Å) and Sc2–Si (2.76 Å) higher, though it can misrank them."]}, "run_times": {"this_property": ["The learned potential PET-OMat, relaxations of a supercell with an antisite pair (72 atoms, 3 defect positions): 29 s on 16 vCPUs (Intel Xeon).", "r²SCAN relaxation in a fixed cell, 2 runs (72 atoms, 16 k-points): 5 s (4 steps) and 6 s (6 steps) on one H100 GPU.", "r²SCAN single point, 2 runs (72 atoms, 16 k-points, spin-polarised): 9 s each on one H100 GPU.", "r²SCAN single point, 2 runs (8 atoms): 7 s (144 k-points) and 29 s (1,080 k-points) on 4 vCPUs (Intel Xeon 6975P-C).", "r²SCAN single point, 2 runs (72 atoms, 120 k-points): 3.0 min each on 16 vCPUs (AMD EPYC).", "Together these used 1.8 vCPU-hours and 29 s of an H100.", "Its runs, timed or not, include those on the perfect crystal."]}}